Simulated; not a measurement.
{"series": "Ions by the loss of Cl from GaCl₃₋ₙIₙ, in the gas", "what_changes": "the number of Cl ligands that I replaces, n", "about": "These values are gathered from the members' own records, and the series may have further members that aren't given here. A pair of members is compared in the methods that have both. The methods disagree on it if two put it in opposite orders, each by more than any stated margin, and it's otherwise too close to tell if one is within that margin. Signs are counted likewise. A percentage is null where the mean size is within the margin. Agreement between methods doesn't show that they're right.", "quantities": [{"quantity": "the threshold at 0 K of dissociative attachment, with the electron on what is lost, in eV", "methods_and_checks": ["A threshold is the least energy that an electron has to bring for the parts at rest, with no barrier or resonance calculated, and a negative one means that the step gives out energy. Single points in PySCF, in a triple-zeta basis with diffuse functions (quadruple zeta for CCSD(T)), on ωB97X-D3(BJ) structures, with a shared spin–orbit shift and, unless the value is vertical, zero-point energy. A member may never have been made. Each ion has the lowest form that any start reached. Other isomers weren't searched for, and may lie lower. Thresholds of attachment aren't checked against measurements."], "members": [{"member": "e⁻ + GaCl2I → GaClI + Cl⁻", "ωB97M-V": 0.44, "PBE0-D3(BJ)": 0.45, "r²SCAN-D4": 0.41, "B2GP-PLYP-D3(BJ)": 0.5, "CCSD(T)": 0.55}, {"member": "e⁻ + GaClI2 → GaI2 + Cl⁻", "ωB97M-V": 0.38, "PBE0-D3(BJ)": 0.39, "r²SCAN-D4": 0.35, "B2GP-PLYP-D3(BJ)": 0.43, "CCSD(T)": 0.48}], "agreement": {"margin": 0.05, "all methods": {"on_each_member's_sign": {"agree": 2, "disagree": 0}, "on_each_pair's_order": {"agree": 1, "disagree": 0}}, "PBE0-D3(BJ) against ωB97M-V": {"on_each_member's_sign": {"agree": 2, "disagree": 0}, "on_each_pair's_order": {"agree": 1, "disagree": 0}, "mean_difference": 0.01, "mean_absolute_difference_as_percent_of_the_mean_size": 2.4, "mean_absolute_difference_in_changes_between_members_as_percent_of_their_mean_size": 0.0}, "r²SCAN-D4 against ωB97M-V": {"on_each_member's_sign": {"agree": 2, "disagree": 0}, "on_each_pair's_order": {"agree": 1, "disagree": 0}, "mean_difference": -0.03, "mean_absolute_difference_as_percent_of_the_mean_size": 7.3, "mean_absolute_difference_in_changes_between_members_as_percent_of_their_mean_size": 0.0}, "B2GP-PLYP-D3(BJ) against ωB97M-V": {"on_each_member's_sign": {"agree": 2, "disagree": 0}, "on_each_pair's_order": {"agree": 1, "disagree": 0}, "mean_difference": 0.055, "mean_absolute_difference_as_percent_of_the_mean_size": 13.4, "mean_absolute_difference_in_changes_between_members_as_percent_of_their_mean_size": 16.7}, "CCSD(T) against ωB97M-V": {"on_each_member's_sign": {"agree": 2, "disagree": 0}, "on_each_pair's_order": {"agree": 1, "disagree": 0}, "mean_difference": 0.105, "mean_absolute_difference_as_percent_of_the_mean_size": 25.6, "mean_absolute_difference_in_changes_between_members_as_percent_of_their_mean_size": 16.7}}}, {"quantity": "the threshold at 0 K of dissociative ionisation, in eV", "methods_and_checks": ["A threshold is the least energy that an electron has to bring for the parts at rest, with no barrier or resonance calculated, and a negative one means that the step gives out energy. Single points in PySCF, in a triple-zeta basis with diffuse functions (quadruple zeta for CCSD(T)), on ωB97X-D3(BJ) structures, with a shared spin–orbit shift and, unless the value is vertical, zero-point energy. A member may never have been made. Each ion has the lowest form that any start reached. Other isomers weren't searched for, and may lie lower. The check that follows covers only the members that are marked as within it. On 16 measured thresholds of dissociative ionisation (of halomethanes, three hydrides and three carbonyls), ωB97M-V is off by a mean of 0.25 eV (2.1%), which passes the limit of 3% that was set beforehand, as do its trends."], "members": [{"member": "e⁻ + GaCl2I → GaClI⁺ + Cl + 2 e⁻", "ωB97M-V": 11.76, "PBE0-D3(BJ)": 11.74, "r²SCAN-D4": 11.84, "B2GP-PLYP-D3(BJ)": 11.68, "CCSD(T)": 11.75}, {"member": "e⁻ + GaClI2 → GaI2⁺ + Cl + 2 e⁻", "ωB97M-V": 11.38, "PBE0-D3(BJ)": 11.34, "r²SCAN-D4": 11.42, "B2GP-PLYP-D3(BJ)": 11.26, "CCSD(T)": 11.33}], "agreement": {"margin": 0.05, "all methods": {"on_each_member's_sign": {"agree": 2, "disagree": 0}, "on_each_pair's_order": {"agree": 1, "disagree": 0}}, "PBE0-D3(BJ) against ωB97M-V": {"on_each_member's_sign": {"agree": 2, "disagree": 0}, "on_each_pair's_order": {"agree": 1, "disagree": 0}, "mean_difference": -0.03, "mean_absolute_difference_as_percent_of_the_mean_size": 0.3, "mean_absolute_difference_in_changes_between_members_as_percent_of_their_mean_size": 5.3}, "r²SCAN-D4 against ωB97M-V": {"on_each_member's_sign": {"agree": 2, "disagree": 0}, "on_each_pair's_order": {"agree": 1, "disagree": 0}, "mean_difference": 0.06, "mean_absolute_difference_as_percent_of_the_mean_size": 0.5, "mean_absolute_difference_in_changes_between_members_as_percent_of_their_mean_size": 10.5}, "B2GP-PLYP-D3(BJ) against ωB97M-V": {"on_each_member's_sign": {"agree": 2, "disagree": 0}, "on_each_pair's_order": {"agree": 1, "disagree": 0}, "mean_difference": -0.1, "mean_absolute_difference_as_percent_of_the_mean_size": 0.9, "mean_absolute_difference_in_changes_between_members_as_percent_of_their_mean_size": 10.5}, "CCSD(T) against ωB97M-V": {"on_each_member's_sign": {"agree": 2, "disagree": 0}, "on_each_pair's_order": {"agree": 1, "disagree": 0}, "mean_difference": -0.03, "mean_absolute_difference_as_percent_of_the_mean_size": 0.3, "mean_absolute_difference_in_changes_between_members_as_percent_of_their_mean_size": 10.5}}}, {"quantity": "the threshold at 0 K of dissociative attachment, with the electron on what remains, in eV", "methods_and_checks": ["A threshold is the least energy that an electron has to bring for the parts at rest, with no barrier or resonance calculated, and a negative one means that the step gives out energy. Single points in PySCF, in a triple-zeta basis with diffuse functions (quadruple zeta for CCSD(T)), on ωB97X-D3(BJ) structures, with a shared spin–orbit shift and, unless the value is vertical, zero-point energy. A member may never have been made. Each ion has the lowest form that any start reached. Other isomers weren't searched for, and may lie lower. Thresholds of attachment aren't checked against measurements."], "members": [{"member": "e⁻ + GaCl2I → GaClI⁻ + Cl", "ωB97M-V": 0.85, "PBE0-D3(BJ)": 0.94, "r²SCAN-D4": 0.99, "B2GP-PLYP-D3(BJ)": 0.94, "CCSD(T)": 0.92}, {"member": "e⁻ + GaClI2 → GaI2⁻ + Cl", "ωB97M-V": 0.75, "PBE0-D3(BJ)": 0.83, "r²SCAN-D4": 0.9, "B2GP-PLYP-D3(BJ)": 0.86, "CCSD(T)": 0.81}], "agreement": {"margin": 0.05, "all methods": {"on_each_member's_sign": {"agree": 2, "disagree": 0}, "on_each_pair's_order": {"agree": 1, "disagree": 0}}, "PBE0-D3(BJ) against ωB97M-V": {"on_each_member's_sign": {"agree": 2, "disagree": 0}, "on_each_pair's_order": {"agree": 1, "disagree": 0}, "mean_difference": 0.085, "mean_absolute_difference_as_percent_of_the_mean_size": 10.6, "mean_absolute_difference_in_changes_between_members_as_percent_of_their_mean_size": 10.0}, "r²SCAN-D4 against ωB97M-V": {"on_each_member's_sign": {"agree": 2, "disagree": 0}, "on_each_pair's_order": {"agree": 1, "disagree": 0}, "mean_difference": 0.145, "mean_absolute_difference_as_percent_of_the_mean_size": 18.1, "mean_absolute_difference_in_changes_between_members_as_percent_of_their_mean_size": 10.0}, "B2GP-PLYP-D3(BJ) against ωB97M-V": {"on_each_member's_sign": {"agree": 2, "disagree": 0}, "on_each_pair's_order": {"agree": 1, "disagree": 0}, "mean_difference": 0.1, "mean_absolute_difference_as_percent_of_the_mean_size": 12.5, "mean_absolute_difference_in_changes_between_members_as_percent_of_their_mean_size": 20.0}, "CCSD(T) against ωB97M-V": {"on_each_member's_sign": {"agree": 2, "disagree": 0}, "on_each_pair's_order": {"agree": 1, "disagree": 0}, "mean_difference": 0.065, "mean_absolute_difference_as_percent_of_the_mean_size": 8.1, "mean_absolute_difference_in_changes_between_members_as_percent_of_their_mean_size": 10.0}}}]}